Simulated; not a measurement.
{"formula": "CaSO4", "space_group": "P6_222", "property": "Raman spectrum", "method": {"name": "harmonic modes at Γ, from force constants, Born charges and Raman tensors by perturbation theory in r²SCAN, with Placzek's formula for a powder's areas at 532 nm and 300 K, off resonance", "program": "The DFT code, with our own scripts for the modes, their symmetries and their areas", "known_error": "In our tests on 40 insulators, half of 110 measured Raman lines were met within 1.4%, and nine in ten within 7%; the line of largest area was the one that is measured strongest in 8 of 10 crystals (whose spectra we took from memory), and no efficiency was set against a measured one."}, "notes": ["Strongest means of largest area. Widths aren't calculated, and a narrow line may stand taller.", "Only a few kinds of bond are examined in naming a mode's motion, so it may also stretch others.", "Stability away from Γ wasn't calculated.", "The remaining notes are on the crystal's structure and ground state.", "A real form can lie above another if it is made at high pressure or temperature. DFT can also misrank two forms, as r²SCAN puts rutile above anatase, and hcp Co above bcc.", "The gap in r²SCAN is typically 20 to 30% too narrow, by our tests."], "values": {"lines_allowed_by_symmetry": 20, "strongest_line_cm-1": 1021, "strongest_line_percent_of_area": 49, "strongest_line_efficiency_1e-9_per_cm_per_sr": 68, "total_efficiency_1e-9_per_cm_per_sr": 140, "lines": [{"frequency_cm-1": 123, "symmetry": "E1", "area_percent_of_strongest": 10, "kinetic_energy_and_motion": "O 49%, Ca 29%, S 22%"}, {"frequency_cm-1": 142, "symmetry": "E2", "area_percent_of_strongest": "<1", "kinetic_energy_and_motion": "Ca 44%, O 38%, S 18%"}, {"frequency_cm-1": 151, "symmetry": "E1", "area_percent_of_strongest": 3, "kinetic_energy_and_motion": "O 98%; turns SO₄ groups"}, {"frequency_cm-1": 169, "symmetry": "E1", "area_percent_of_strongest": "<1", "kinetic_energy_and_motion": "O 70%, Ca 21%"}, {"frequency_cm-1": 177, "symmetry": "E2", "area_percent_of_strongest": 1, "kinetic_energy_and_motion": "O 89%; turns SO₄ groups"}, {"frequency_cm-1": 215, "symmetry": "E2", "area_percent_of_strongest": "<1", "kinetic_energy_and_motion": "Ca 45%, O 43%"}, {"frequency_cm-1": 226, "symmetry": "E1", "area_percent_of_strongest": 3, "kinetic_energy_and_motion": "Ca 59%, O 35%"}, {"frequency_cm-1": 256, "symmetry": "E1", "area_percent_of_strongest": "<1", "kinetic_energy_and_motion": "Ca 58%, O 34%"}, {"frequency_cm-1": 415, "symmetry": "E2", "area_percent_of_strongest": 7, "kinetic_energy_and_motion": "O 100%; bends SO₄ groups"}, {"frequency_cm-1": 445, "symmetry": "A1", "area_percent_of_strongest": "<1", "kinetic_energy_and_motion": "O 100%; bends SO₄ groups"}, {"frequency_cm-1": 480, "symmetry": "A1", "area_percent_of_strongest": 23, "kinetic_energy_and_motion": "O 100%; bends SO₄ groups"}, {"frequency_cm-1": 499, "symmetry": "E2", "area_percent_of_strongest": 1, "kinetic_energy_and_motion": "O 100%; bends SO₄ groups"}, {"frequency_cm-1": 580, "symmetry": "E1", "area_percent_of_strongest": 1, "kinetic_energy_and_motion": "O 77%, S 23%; bends SO₄ groups"}, {"frequency_cm-1": 622, "symmetry": "E1", "area_percent_of_strongest": 13, "kinetic_energy_and_motion": "O 77%, S 21%; bends SO₄ groups"}, {"frequency_cm-1": 666, "symmetry": "E2", "area_percent_of_strongest": 5, "kinetic_energy_and_motion": "O 74%, S 25%; bends SO₄ groups"}, {"frequency_cm-1": 1012, "symmetry": "E2", "area_percent_of_strongest": 3, "kinetic_energy_and_motion": "O 100%; stretches S–O symmetrically"}, {"frequency_cm-1": 1021, "symmetry": "A1", "area_percent_of_strongest": 100, "kinetic_energy_and_motion": "O 100%; stretches S–O symmetrically"}, {"frequency_cm-1": 1102, "symmetry": "E1", "area_percent_of_strongest": "<1", "kinetic_energy_and_motion": "O 56%, S 44%; stretches S–O antisymmetrically"}, {"frequency_cm-1": 1147, "symmetry": "E1", "area_percent_of_strongest": 8, "kinetic_energy_and_motion": "O 57%, S 43%; stretches S–O antisymmetrically"}, {"frequency_cm-1": 1173, "symmetry": "E2", "area_percent_of_strongest": 22, "kinetic_energy_and_motion": "O 56%, S 43%; stretches S–O antisymmetrically"}], "optical_modes_by_where_symmetry_allows_them": {"Raman": "3A1 + 8E2", "infrared": "4A2", "Raman and infrared": "9E1", "neither Raman nor infrared": "5B1 + 5B2"}, "mean_electronic_permittivity": 2.34}, "measured": ["Measured on CaSO4 (anhydrite, Cmcm): electronic permittivity 2.5 (polycrystal, optical frequencies).", "Measured on CaSO4 (anhydrite, Cmcm): electronic permittivity 2.5 (polycrystal, at optical frequencies)."], "structure": {"cell": {"a": 6.987, "c": 6.28}, "sites": [["Ca", "3c", 0.5, 0, 0], ["S", "3d", 0.5, 0, 0.5], ["O", "12k", 0.1363, 0.4472, 0.3082]], "relaxed_in": "r²SCAN", "starting_structure": "a measured one from the Crystallography Open Database"}, "ground_state": {"method": "r²SCAN", "program": "dft", "energy_above_hull_meV_per_atom": 13, "magnetic_order": "none"}, "notes_on_the_results": {"notes": ["In the vibration at 1021 cm⁻¹, with the largest move of an atom taken as 0.1 Å, the first-order changes of length include +0.10 Å for S–O (1.48 Å long) and −0.08 to −0.01 Å for Ca–O (2.38 to 2.54 Å long, and changing most at 2.38).", "Polar modes are given at their transverse frequencies, with only the Raman area that is scattered within about 15 cm⁻¹ of those. Their longitudinal and oblique waves scatter at other frequencies, up to 1231 cm⁻¹, and are left out of the lines, the total and the shares.", "The remaining notes are on the crystal's structure and ground state.", "The crystal lies 13 meV per atom above another structure of this formula, a measured one (COD 9017811) in space group Cmcm."]}, "run_times": {"this_property": ["r²SCAN DFPT Γ-point phonons, permittivity and Born charges with their ground state (18 atoms, 4×4×4 k-mesh, further k-points of its own for the field's response): 37 s on 16 vCPUs (AMD EPYC).", "r²SCAN DFPT Raman tensors and χ⁽²⁾ with their ground state (18 atoms, 3×3×3 k-mesh, further k-points of its own for the field's response): 48 s on 16 vCPUs (Intel Xeon).", "Together these used 23 vCPU-minutes."]}}